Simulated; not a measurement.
{"film": "amorphous In–Mg–Zn oxide (In:Mg:Zn = 3:1:2)", "defect": "one added H", "method": "Plane-wave PAW DFT in our DFT code, at the one k-point (¼, ¼, ¼) and at the film's own fixed lattice. r²SCAN found the structures, with the middle of a smooth cutoff at 330 eV in the searches and then at 540 eV. HSE06, DD-PBE0 and HISS are single points at those structures, at 510 eV. DD-PBE0 has 1/ε∞ = 0.265 of exact exchange, by the film's calculated ε∞, and HISS is a double range-separated hybrid. An even number of electrons was relaxed without spin, and then tested for a lower magnetic state in r²SCAN, but in the hybrids only at saddles with a narrow gap. \"HSE06, relaxed\" is no single point, but has each structure converged again in HSE06. At each charge DFT relaxed starting structures about the site, and for a full shell that stayed there a learned potential proposed more. The lowest form at the site was taken, which needn't be the lowest in the cell. Where hops were searched, it then settled, step by step, into any lower minimum that it reaches with its electrons kept, either over less than 0.2 eV or, if that minimum is no hop away, by a way no higher than its lowest hop. Values are for the settled form unless they say otherwise. H was searched throughout one sphere, of radius 3.5 Å about an O, so its forms lie at different places. At +1 it's a hydroxyl. At −1 it was searched as H⁻ on metal, and separately as a hydroxyl beside two electrons that metals trap within 4.2 Å of the H, and a level takes the lower of those in each method unless it says otherwise. That second search mostly began by drawing two metals together as the O between them made way, or by making room for a lone pair on any Sn, Sb or Ge. It had no learned potential, hops or settling, so how fast its form arises is unknown, and charge 0 wasn't started from it. A formation energy has the Fermi level at the conduction edge, counts O from ½O₂ and H from ½H₂ at rest, and has Kumagai and Oba's correction for a charge's images. A level (q/q′) is the Fermi level at which those charges tie. Levels are counted from the same method's conduction edge in the perfect cell, with its atoms at rest, so a negative one is in the gap and a positive one in the band. A hop moves an O or H by over 1.5 Å to another site, or changes what an H is bonded to. It keeps any trapped electrons at every minimum and saddle on its way, and in r²SCAN has a barrier back of at least 0.15 eV. Its barrier is r²SCAN's highest saddle over the start, with no zero-point energy or correction for images. Where it has several, those within 0.1 eV of that one were tested too, and some lower ones, as where its prefactor is large. Its rate adds the waiting time over any of them that lengthens the wait by a quarter or more in some method. An untested one may still be the slowest. A rate is along that one way, and counts no time in any minimum but the start. A hop's end may fall further. A single hop may be undone, so these aren't the activation energies of diffusion. Rates are from harmonic transition-state theory with quantum modes and no thermal expansion, times Skodje and Truhlar's tunnelling factor for a parabolic barrier. A prefactor is one saddle's rate divided by exp(−barrier/kT), so it includes the zero-point energy, which the barrier leaves out. Every method's rate has r²SCAN's prefactor, in which any other mode within 15 cm⁻¹ of zero counts as 15. A site that has no such form, as one that traps nothing, has no value. A hop is a site's lowest of its sort in r²SCAN, even where the defect would sooner ionise. A site has no value where none of that sort was converged, and may have none where its search suggests a lower one, so those that have one needn't be typical. Nor has it one in a method in which the hop is shallow, with a filled level at its start or a counted saddle over the conduction edge or within 0.3 eV of it. Two sites of a cell that give the same values, as where they lead to one form, count once. Each quantity is over the sites that have it in all the methods shown, and a method that lacks over a fifth of its sites isn't shown. Sites are grouped by the metals about the vacant site, the hydroxyl's O or the hydride, and for a level about the O that was taken out.", "film's_making": "The film is modelled by 6 cubic and periodic cells of 162 atoms, with no surface and no hydrogen of their own. They're fully oxidised (In at +3, Mg at +2, Zn at +2), so no cation dopes them, and they have no carriers. A learned potential cooled each from a melt, at 30 K/ps from 1,900 to 700 K, at no pressure. Its cations began mixed at random, and cells so small can't show whether they would separate. 1 more of this film's cells was dropped for beginning to crystallise. r²SCAN relaxed the cells to zero pressure, though a cube keeps a shear stress, mostly of 1 to 2 GPa, and aged them: it put a vacancy (neutral, and +2) or a proton at each O, or a hydride beside each metal atom, relaxed, undid that and relaxed again, and kept forms that were over 0.04 eV lower with no O–O or metal–metal bond. A wider search can still find lower ones. A sputtered or ALD film isn't made so, and its structure may differ.", "known_errors": {"levels": "A random sample of defects was repeated, across some tens of amorphous oxides of In or Sn with various other cations. At the same structures, 34 r²SCAN levels differed in VASP by 0.03 eV, and 70 formation energies by 0.05 (root mean squares; 2 and 4% of the gap). From each method's conduction edge, 136 levels lay on average 0.53 eV higher in r²SCAN than in the RPA with G₀W₀'s edge, and 0.38 higher in HSE06 (20 and 14% of G₀W₀'s gap). DD-PBE0's and HISS's differed from the RPA's by 2 and 4% of it (root mean squares), though their gaps are 19 and 23% wider. None of those was a one-electron level, or that of a hydroxyl's own search. At 16 sites in ten oxides with other cations than In, Ga and Zn, about 50% more starts were added to r²SCAN's search for a hydroxyl at −1. Fourteen kept their energy within 0.05 eV. One came out 0.09 eV higher, and one 0.74 lower, which lowers its level by about a third of r²SCAN's gap. The following tests are of the same methods in amorphous In–Ga–Zn oxides. At 34 sites r²SCAN's search was repeated with twice the effort and another seed. Of their 60 forms, 49 kept their energy within 0.05 eV. Seven came out lower, by up to 0.4 eV (about 30% of r²SCAN's gap), and four higher, by up to 0.75. Forms in five compositions were relaxed again in cells eight times as large, in r²SCAN at the lower cutoff and with no new search. Some bare vacancies then gave their electrons to the band, and fell by 0.4 to 1.5 eV (30% of r²SCAN's gap or more), so the small cell can hold forms that a film wouldn't. They were all three neutral ones whose filled level lay within 0.3 eV of the conduction edge, three of 13 from there to 0.7, and seven of nine at +1 within 0.6, but none of 13 deeper forms. With electrons kept at the defect, 39 levels moved by 0.05 eV (root mean square; 4% of that gap), and 81 formation energies by 0.06, but 20 others, in which more than five atoms move over 0.5 Å, by 0.18 (15%). Those tests were made before the hydroxyl was searched at −1. With about twice the starts its energy stayed within 0.05 eV at 17 of 24 sites, fell at six, by up to 0.3 eV (about 25% of r²SCAN's gap), and rose at one, by 0.4. A site then also starts from the whole cell's other minima, which lowered about one in eight, by a median of 0.3 eV and up to 1.2. Others may be missed by as much. In cells eight times as large, 20 forms with two electrons trapped beside one H were relaxed again too. Five of the nine whose filled level lay over r²SCAN's conduction edge or within 0.3 eV of it gave them to the band, but none of 11 deeper ones. With their electrons kept, their levels moved by 0.05 eV (root mean square; 3% of r²SCAN's gap). With the hydroxyl, 13 r²SCAN levels differed in VASP by 0.02 eV (2% of the gap), and 11 lay on average 0.57 eV over the RPA's, HSE06's 0.36 over, DD-PBE0's 0.04 under and HISS's 0.06 over (19, 12, 1 and 2% of G₀W₀'s gap). The correction for images puts its whole charge at the H, which by a model of two point charges lowers its level by about 0.02 eV.", "hops": "A random sample of defects was repeated, across some tens of amorphous oxides of In or Sn with various other cations. At the same structures, 55 r²SCAN barriers differed in VASP by 0.04 eV (root mean square; 5% of their mean). Against the RPA at the same structures, 227 barriers differed by 14% of their mean in r²SCAN, 8% in HSE06, 7% in DD-PBE0 and 18% in HISS (root mean squares). On average r²SCAN's were 7% lower, and HISS's 7% higher. The following tests are of the same methods in amorphous In–Ga–Zn oxides, and not in this film. At 34 sites r²SCAN's search was repeated with twice the effort and another seed. Of their 50 lowest barriers, 37 stayed within 0.05 eV. The rest moved by a median of 24%, and three several-fold, mostly as the defect began in another form. At the full cutoff and with opposite finite differences, 12 hops' r²SCAN prefactors moved by 0.08 of a decade (root mean square; 20%), but the harmonic approximation itself wasn't tested. Converged again in cells eight times as large, in r²SCAN at the lower cutoff, 61 barriers moved by 0.10 eV (root mean square; 12% of their mean), and most where the defect rearranges the film widely. Nine more had saddles whose filled level lay over r²SCAN's conduction edge or within 0.3 eV of it, and at least four of those ionised. Even with their electrons kept at the defect, the nine fell by 25% on average (17% in HSE06 at those structures), and two by over 75%. "}, "lab_check": {"levels": "Nothing that this method gives for defects in this film has been checked against measurements. Against six measured amorphous oxides with Sn or Mg, HSE06's gaps were on average 31% too narrow, and HISS's and DD-PBE0's 12 and 15% off (root mean squares). What follows is of the same method in oxides of In, Ga and Zn alone. We found no measured thermodynamic level or formation energy of this defect in an amorphous film, so those and their trends with composition are unchecked. r²SCAN and HSE06 make H a shallow donor in crystalline ZnO, In₂O₃ and β-Ga₂O₃, as H or muonium is observed to be, while DD-PBE0 and HISS put its (+1/−1) level 0.3 eV under β-Ga₂O₃'s conduction edge. In dense amorphous InGaZnO₄ each method makes the lowest H⁺ stabler than the lowest H⁻ up to the conduction edge, in all eight cells, and in HSE06 no neutral atom was stable at any of 58 sites, as measured carriers and muons imply. A hydroxyl beside two trapped electrons, which was searched after that check, is stabler than the cell's lowest H⁺ at the edge in one of them in DD-PBE0 and HISS, and in none in r²SCAN or HSE06. With no bar set, H⁻'s filled level there (at the 50 or so sites where it stood out from the valence band) was on average 27% shallower in HSE06 than a measured state that grows with H but may be OH's, and 3 to 6% deeper in HISS and DD-PBE0. Five of hydrogen's harmonic wavenumbers in crystalline ZnO and In₂O₃ were 5.3% from measured ones in r²SCAN (root mean square, with the stretches' anharmonicity taken out), which just misses our bar of 5%. HSE06's gap of amorphous InGaZnO₄ is 21% under measured ones, and DD-PBE0's and HISS's are 8 to 9% over.", "hops": "Nothing that this method gives for defects in this film has been checked against measurements. Against six measured amorphous oxides with Sn or Mg, HSE06's gaps were on average 31% too narrow, and HISS's and DD-PBE0's 12 and 15% off (root mean squares). What follows is of the same method in oxides of In, Ga and Zn alone. We found no measurement of single hops in a film, or of H⁻'s, so only H⁺'s long-range diffusion was tested. For H⁺ in crystalline In₂O₃, HSE06's diffusivity at 450 °C was 6 times the measured one, within our bar of 30 times, but its activation energy was 44% (0.21 eV) too high, which misses our bar of 25%. In amorphous InGaZnO₄, HSE06's diffusivity (a geometric mean of eight cells) was off from four measured ones by a factor of 12 (from the logarithms' root mean square), within the bar of 30, being about 12 times too low at 100 °C and 19 times too high at 400. Its activation energy was 54% (0.44 eV) over the slope through those four, which misses the bar of 25%, and the other methods' were 46 to 68% over. The search was widened after the first comparison, in which HSE06 had a factor of 14 and 61%. The four are from one study, by way of a later paper's figure, of films rich in H whose ratio we took to be 1:1:1, and don't lie on one line: deuterium's slope up to 200 °C is 0.89 eV, and H's from 300 °C is 1.29. In crystalline ZnO, where we set no bar as measured slopes disagree, HSE06's diffusivity at 300 °C was about 85 times two measured ones, which traps may lower. Models of films' anneals and transistors' drift that were built on like calculations have missed their tests against measurements."}, "density_g/cm³": 5.93, "sites": "12 in 6 cells, each chosen at random, apart from its cell's others", "of_which_are_in_a_lower_form_of_their_cell,_to_which_the_defect_led,_and_needn't_be_typical": 1, "mean_gap_eV": {"r²SCAN": 1.09, "HSE06": 2.12, "DD-PBE0": 2.95, "HISS": 2.99, "HSE06, relaxed": 2.18}, "sites_that_trap_no_further_electrons_in_r²SCAN,_which_alone_searched_them": 0, "other_sites_by_their_stable_charge_at_the_conduction_edge,_before_any_hop": {"r²SCAN": {"+1": 12}, "HSE06": {"+1": 12}, "HISS": {"+1": 12}}, "sites_whose_lowest_way_out_found_in_r²SCAN_is_to_ionise,_by_charge": {"−1": 3}, "the level (+1/−1) from the conduction edge, in eV": {"sites": 11, "mean": {"r²SCAN": 0.85, "HSE06": 0.7, "DD-PBE0": 0.35, "HISS": 0.43, "HSE06, relaxed": 0.66}, "standard_deviation": {"r²SCAN": 0.26, "HSE06": 0.26, "DD-PBE0": 0.26, "HISS": 0.29, "HSE06, relaxed": 0.26}, "least": {"r²SCAN": 0.51, "HSE06": 0.35, "DD-PBE0": 0.0, "HISS": 0.09, "HSE06, relaxed": 0.31}, "most": {"r²SCAN": 1.35, "HSE06": 1.19, "DD-PBE0": 0.84, "HISS": 0.9, "HSE06, relaxed": 1.17}, "note": "At 3 of those 11 sites it rests on a form that is shallow in r²SCAN, with a filled level over the conduction edge or within 0.3 eV of it, and half or more of such forms ionised in a larger cell of an In–Ga–Zn oxide."}, "the level (+1/−1) from the conduction edge once each charge has made the most downhill of its lowest few hops, if any, in eV": {"sites": 11, "mean": {"r²SCAN": 0.87, "HSE06": 0.72, "DD-PBE0": 0.38, "HISS": 0.46, "HSE06, relaxed": 0.68}, "standard_deviation": {"r²SCAN": 0.26, "HSE06": 0.27, "DD-PBE0": 0.28, "HISS": 0.3, "HSE06, relaxed": 0.28}, "least": {"r²SCAN": 0.51, "HSE06": 0.35, "DD-PBE0": 0.0, "HISS": 0.09, "HSE06, relaxed": 0.31}, "most": {"r²SCAN": 1.35, "HSE06": 1.19, "DD-PBE0": 0.84, "HISS": 0.9, "HSE06, relaxed": 1.17}, "note": "At 3 of those 11 sites it rests on a form that is shallow in r²SCAN, with a filled level over the conduction edge or within 0.3 eV of it, and half or more of such forms ionised in a larger cell of an In–Ga–Zn oxide."}, "the formation energy at charge +1, in eV": {"sites": 11, "mean": {"r²SCAN": -0.98, "HSE06": -0.84, "DD-PBE0": -0.49, "HISS": -0.53, "HSE06, relaxed": -0.8}, "standard_deviation": {"r²SCAN": 0.23, "HSE06": 0.25, "DD-PBE0": 0.25, "HISS": 0.29, "HSE06, relaxed": 0.25}, "least": {"r²SCAN": -1.29, "HSE06": -1.21, "DD-PBE0": -0.87, "HISS": -1.01, "HSE06, relaxed": -1.17}, "most": {"r²SCAN": -0.56, "HSE06": -0.45, "DD-PBE0": -0.1, "HISS": -0.12, "HSE06, relaxed": -0.42}}, "the formation energy at charge −1, in eV": {"sites": 12, "mean": {"r²SCAN": 0.7, "HSE06": 0.54, "DD-PBE0": 0.19, "HISS": 0.31, "HSE06, relaxed": 0.5}, "standard_deviation": {"r²SCAN": 0.38, "HSE06": 0.37, "DD-PBE0": 0.37, "HISS": 0.4, "HSE06, relaxed": 0.37}, "least": {"r²SCAN": 0.17, "HSE06": 0.0, "DD-PBE0": -0.37, "HISS": -0.3, "HSE06, relaxed": -0.04}, "most": {"r²SCAN": 1.55, "HSE06": 1.31, "DD-PBE0": 0.95, "HISS": 0.97, "HSE06, relaxed": 1.28}, "note": "At 4 of those 12 sites it rests on a form that is shallow in r²SCAN, with a filled level over the conduction edge or within 0.3 eV of it, and half or more of such forms ionised in a larger cell of an In–Ga–Zn oxide."}, "the highest filled Kohn–Sham level with over 8% on H, where that is near or over the valence edge, at charge −1, from the conduction edge, in eV": {"sites": 10, "mean": {"r²SCAN": -0.88, "HSE06": -1.72, "DD-PBE0": -2.53, "HISS": -2.49, "HSE06, relaxed": -1.78}, "standard_deviation": {"r²SCAN": 0.12, "HSE06": 0.13, "DD-PBE0": 0.13, "HISS": 0.15, "HSE06, relaxed": 0.13}, "least": {"r²SCAN": -1.04, "HSE06": -1.95, "DD-PBE0": -2.77, "HISS": -2.75, "HSE06, relaxed": -1.99}, "most": {"r²SCAN": -0.71, "HSE06": -1.58, "DD-PBE0": -2.39, "HISS": -2.28, "HSE06, relaxed": -1.64}, "note": "It leaves out any site whose level is buried in the valence band in one of these methods, and so may be too shallow."}, "the trapped electrons' Kohn–Sham level, where it's the highest filled one, at charge −1, from the conduction edge, in eV": {"sites": 12, "mean": {"r²SCAN": -0.31, "HSE06": -0.87, "DD-PBE0": -1.62, "HISS": -1.36, "HSE06, relaxed": -0.96}, "standard_deviation": {"r²SCAN": 0.26, "HSE06": 0.34, "DD-PBE0": 0.36, "HISS": 0.43, "HSE06, relaxed": 0.28}, "least": {"r²SCAN": -0.63, "HSE06": -1.31, "DD-PBE0": -2.09, "HISS": -1.93, "HSE06, relaxed": -1.37}, "most": {"r²SCAN": 0.17, "HSE06": -0.2, "DD-PBE0": -0.9, "HISS": -0.5, "HSE06, relaxed": -0.45}, "note": "It leaves out any site whose level is buried in the valence band in one of these methods, and so may be too shallow. At 5 of those 12 sites it rests on a form that is shallow in r²SCAN, with a filled level over the conduction edge or within 0.3 eV of it, and half or more of such forms ionised in a larger cell of an In–Ga–Zn oxide."}, "the level (+1/−1) from the conduction edge with H⁻ alone at −1, in eV": {"sites": 11, "mean": {"r²SCAN": 1.15, "HSE06": 1.01, "DD-PBE0": 0.66, "HISS": 0.67, "HSE06, relaxed": 0.98}, "standard_deviation": {"r²SCAN": 0.24, "HSE06": 0.25, "DD-PBE0": 0.25, "HISS": 0.27, "HSE06, relaxed": 0.25}, "least": {"r²SCAN": 0.64, "HSE06": 0.52, "DD-PBE0": 0.16, "HISS": 0.17, "HSE06, relaxed": 0.48}, "most": {"r²SCAN": 1.44, "HSE06": 1.33, "DD-PBE0": 0.98, "HISS": 1.04, "HSE06, relaxed": 1.31}}, "the formation energy at charge −1 with H⁻ alone, in eV": {"sites": 12, "mean": {"r²SCAN": 1.27, "HSE06": 1.14, "DD-PBE0": 0.77, "HISS": 0.76, "HSE06, relaxed": 1.11}, "standard_deviation": {"r²SCAN": 0.33, "HSE06": 0.32, "DD-PBE0": 0.32, "HISS": 0.33, "HSE06, relaxed": 0.32}, "least": {"r²SCAN": 0.7, "HSE06": 0.58, "DD-PBE0": 0.22, "HISS": 0.21, "HSE06, relaxed": 0.55}, "most": {"r²SCAN": 1.73, "HSE06": 1.6, "DD-PBE0": 1.24, "HISS": 1.26, "HSE06, relaxed": 1.56}, "HSE06's_mean_by_the_metals": {"In2": "1.30 at 3 sites", "InZn": "0.97 at 3 sites"}}, "the energy at charge −1 of the hydroxyl beside trapped electrons, over H⁻'s, in eV": {"sites": 12, "mean": {"r²SCAN": -0.54, "HSE06": -0.59, "DD-PBE0": -0.57, "HISS": -0.42, "HSE06, relaxed": -0.6}, "standard_deviation": {"r²SCAN": 0.38, "HSE06": 0.39, "DD-PBE0": 0.4, "HISS": 0.46, "HSE06, relaxed": 0.39}, "least": {"r²SCAN": -1.07, "HSE06": -1.32, "DD-PBE0": -1.33, "HISS": -1.37, "HSE06, relaxed": -1.33}, "most": {"r²SCAN": 0.31, "HSE06": 0.2, "DD-PBE0": 0.24, "HISS": 0.42, "HSE06, relaxed": 0.17}, "note": "At 5 of those 12 sites it rests on a form that is shallow in r²SCAN, with a filled level over the conduction edge or within 0.3 eV of it, and half or more of such forms ionised in a larger cell of an In–Ga–Zn oxide."}, "the barrier of the lowest hop found at charge +1 (the proton moves to another O), in eV": {"sites": 11, "mean": {"r²SCAN": 0.53, "HSE06": 0.53, "DD-PBE0": 0.54, "HISS": 0.56, "HSE06, relaxed": 0.53}, "standard_deviation": {"r²SCAN": 0.26, "HSE06": 0.23, "DD-PBE0": 0.23, "HISS": 0.22, "HSE06, relaxed": 0.23}, "least": {"r²SCAN": 0.27, "HSE06": 0.31, "DD-PBE0": 0.32, "HISS": 0.31, "HSE06, relaxed": 0.31}, "most": {"r²SCAN": 1.02, "HSE06": 0.97, "DD-PBE0": 0.99, "HISS": 1.07, "HSE06, relaxed": 0.96}}, "log10 of the rate per second of the lowest hop found at charge +1 (the proton moves to another O), at 100 °C": {"sites": 11, "mean": {"r²SCAN": 6.5, "HSE06": 6.4, "DD-PBE0": 6.4, "HISS": 6.1, "HSE06, relaxed": 6.4}, "standard_deviation": {"r²SCAN": 3.7, "HSE06": 3.2, "DD-PBE0": 3.2, "HISS": 2.9, "HSE06, relaxed": 3.3}}, "log10 of the rate per second of the lowest hop found at charge +1 (the proton moves to another O), at 250 °C": {"sites": 11, "mean": {"r²SCAN": 8.2, "HSE06": 8.2, "DD-PBE0": 8.1, "HISS": 7.9, "HSE06, relaxed": 8.2}, "standard_deviation": {"r²SCAN": 2.7, "HSE06": 2.3, "DD-PBE0": 2.3, "HISS": 2.0, "HSE06, relaxed": 2.3}}, "log10 of the rate per second of the lowest hop found at charge +1 (the proton moves to another O), at 400 °C": {"sites": 11, "mean": {"r²SCAN": 9.2, "HSE06": 9.1, "DD-PBE0": 9.1, "HISS": 9.0, "HSE06, relaxed": 9.1}, "standard_deviation": {"r²SCAN": 2.2, "HSE06": 1.8, "DD-PBE0": 1.8, "HISS": 1.5, "HSE06, relaxed": 1.8}}, "the barrier of the lowest hop found at charge −1 (H moves among the metals), in eV": {"sites": 11, "mean": {"r²SCAN": 0.73, "HSE06": 0.74, "DD-PBE0": 0.74, "HISS": 0.78, "HSE06, relaxed": 0.74}, "standard_deviation": {"r²SCAN": 0.34, "HSE06": 0.35, "DD-PBE0": 0.35, "HISS": 0.42, "HSE06, relaxed": 0.35}, "least": {"r²SCAN": 0.35, "HSE06": 0.31, "DD-PBE0": 0.3, "HISS": 0.15, "HSE06, relaxed": 0.31}, "most": {"r²SCAN": 1.21, "HSE06": 1.24, "DD-PBE0": 1.26, "HISS": 1.41, "HSE06, relaxed": 1.25}, "HSE06's_mean_by_the_metals": {"In2": "0.92 at 3 sites", "InZn": "0.70 at 3 sites"}, "note": "In r²SCAN the defect would probably ionise first at 2 of them."}, "log10 of the rate per second of the lowest hop found at charge −1 (H moves among the metals), at 100 °C": {"sites": 11, "mean": {"r²SCAN": 3.9, "HSE06": 3.7, "DD-PBE0": 3.7, "HISS": 3.2, "HSE06, relaxed": 3.8}, "standard_deviation": {"r²SCAN": 4.5, "HSE06": 4.5, "DD-PBE0": 4.5, "HISS": 5.1, "HSE06, relaxed": 4.4}}, "log10 of the rate per second of the lowest hop found at charge −1 (H moves among the metals), at 250 °C": {"sites": 11, "mean": {"r²SCAN": 6.6, "HSE06": 6.5, "DD-PBE0": 6.5, "HISS": 6.2, "HSE06, relaxed": 6.6}, "standard_deviation": {"r²SCAN": 3.3, "HSE06": 3.2, "DD-PBE0": 3.2, "HISS": 3.6, "HSE06, relaxed": 3.2}}, "log10 of the rate per second of the lowest hop found at charge −1 (H moves among the metals), at 400 °C": {"sites": 11, "mean": {"r²SCAN": 8.2, "HSE06": 8.1, "DD-PBE0": 8.0, "HISS": 7.8, "HSE06, relaxed": 8.1}, "standard_deviation": {"r²SCAN": 2.6, "HSE06": 2.5, "DD-PBE0": 2.5, "HISS": 2.8, "HSE06, relaxed": 2.5}}}